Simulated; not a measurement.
{"formula": "Ti2In2C", "space_group": "R-3m", "property": "relaxed structure and formation energy", "method": {"name": "r²SCAN", "program": "dft", "known_error": "On alloys and other crystals with few anions or none in our tests, it missed measured formation enthalpies by 0.05 eV per atom and volumes by 1.5% on average. Its competing phases and elements may have used any of our builds. Put on one zero, their energies agreed within 0.13 meV per atom in nine of ten, but about one magnetic run in fifty ended in another state."}, "notes": ["A learned potential took the relaxation's first steps, and DFT finished it. No distortion of lower symmetry was looked for, except any that an order of spins or orbitals brings, so the crystal may be unstable against one.", "The hull is built from a list of measured and predicted phases of these elements, in the same method. Most of those were relaxed by a learned potential and then loosely by DFT, which in a few left the potential's cell as it was.", "In our tests the cohesive energies of 22 transition metals missed by 0.4 eV per atom on average, and a compound carries its elements' errors in proportion.", "The states at the Fermi level are averaged over about 0.1 eV.", "The formation energy is relative to ω-Ti (lower in r²SCAN than its usual form), tetragonal In and graphite.", "Our list of phases has no other structure of this formula, so none was compared."], "structure": {"cell": {"a": 3.176, "c": 29.318}, "sites": [["Ti", "6c", 0, 0, 0.2961], ["In", "6c", 0, 0, 0.4518], ["C", "3a", 0, 0, 0]], "relaxed_in": "r²SCAN", "before_relaxation": {"source": "a calculated one from the Alexandria database", "space_group": "R-3m", "cell": {"a": 3.191, "c": 29.548}, "sites": [["Ti", "6c", 0, 0, 0.2964], ["In", "6c", 0, 0, 0.4515], ["C", "3a", 0, 0, 0]]}}, "values": {"formation_energy_eV_per_atom": -0.601, "energy_above_hull_meV_per_atom": 34, "cohesive_energy_eV_per_atom": 4.96, "band_gap_eV": 0.0, "states_at_fermi_level_per_eV_per_atom": 0.41, "unenhanced_sommerfeld_coefficient_mJ_per_K2_per_mol_of_atoms": 0.97, "density_g_per_cm3": 6.56, "volume_Å3_per_atom": 17.08, "magnetic_order": "none", "dimensions_of_bonding": 3, "is_polar": false, "nearest_neighbours_Å": {"Ti–C": 2.13, "In–In": 2.83}, "neighbours": {"Ti": "3 C at 2.13 Å, 9 Ti (3 at 2.85 and 6 at 3.18 Å) and 3 In at 3.01 Å", "In": "7 In (1 at 2.83 and 6 at 3.18 Å) and 3 Ti at 3.01 Å", "C": "6 Ti at 2.13 Å [CTi₆ octahedron, angles 84 to 96°]"}, "lowest_mixture_of_other_formulas": [{"formula": "Ti2InC", "space_group": "P6_3/mmc", "share_of_atoms": 0.8, "formation_energy_eV_per_atom": -0.794, "structure_is_from": "the Materials Project"}, {"formula": "In", "share_of_atoms": 0.2}], "energy_above_that_mixture_meV_per_atom": 34}, "notes_on_the_results": {"notes": ["Through its 3 C, Ti shares edges with 3 Ti, and corners with 9 Ti (Ti–C–Ti 96 to 180°). That count leaves out In.", "No lower state came from starting with parallel or opposed spins."]}, "run_times": {"relaxation_and_ground_state": ["The learned potential PET-MAD, first guess at the structure, which DFT may not use (5 atoms): 12 s on 4 vCPUs (AMD EPYC).", "r²SCAN single point, 9 runs: from 4 s (5 atoms, 432 k-points, light settings) to 13 s (5 atoms, 432 k-points, spin-polarised, light settings) on 4 vCPUs (AMD EPYC), summing to 74 s.", "r²SCAN single point, 2 runs (10 atoms, spin-polarised, light settings): 9 s (256 k-points) and 10 s (216 k-points) on 16 vCPUs (AMD EPYC).", "r²SCAN relaxation (5 atoms, 432 k-points, 6 steps): 15 s on 4 vCPUs (AMD EPYC).", "r²SCAN single point with band energies (5 atoms, 675 k-points, bands at 276 k-points): 13 s on 4 vCPUs (AMD EPYC).", "Together these used 13 vCPU-minutes."]}}